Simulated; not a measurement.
{"formula": "SrCoRhGe2", "space_group": "I-4m2", "property": "orbital make-up of the electronic states", "method": {"name": "r²SCAN, with Löwdin's projections of the states", "program": "our DFT code", "known_error": "In our tests on 61 crystals, our DFT code and VASP agreed within 0.05 eV on a centre and 1 point on a share nine times in ten, but another choice of orbitals often changes a share by 10 to 60% of itself, and typically moves a centre by 0.1 eV, or by 0.3 for an early metal's d and 0.7 for a metal's p."}, "notes": ["Our DFT code projects the states on free atoms' orbitals, made orthogonal by Löwdin's method, and our own script averages over energy, so counts and shares are approximate.", "A shell's centre is the mean energy of the middle 80% of its filled states, over all its element's atoms, and its marks are the means around their 10% and 90% points. Its count includes its share of the bonds, so a formally empty shell has one too.", "Energies are from the Fermi level, and states are counted down to −12 eV, or −17 for Ge 4s and Ge 4p. A shell may have gaps between its marks, so its centre is a mean and needn't be a level. Weight in a distant band can pull a mark far out, and the centre too.", "Densities of states are of both spins, and are converged to about 5%, except beside narrow peaks and in dips. Those at the Fermi level are averaged over about 0.1 eV, so beside a steep edge they take in its tail.", "The rest of the states lies in shells that aren't named, such as most elements' outer s, or in no orbital, as between the atoms. Most metals' empty p shells aren't projected on, so their neighbours' counts and shares take in part of that weight.", "The empty d shell of Sr is projected on for the shares, and not for the counts.", "The d shell of Sr is wide enough to take in part of the neighbours' states, so its weight at the Fermi level can be too high.", "The remaining notes are on the crystal's structure and ground state.", "r²SCAN puts the magnetic metals Cr, Fe and Co too low in energy beside many of their compounds, so one that has been made can seem unstable, most of all where that element is among its competing phases."], "caution": "The crystal's structure or ground state is in some doubt; see the notes after the results.", "values": {"filled_shells": {"Co 3d": {"electrons_per_atom": 8.0, "centre_eV": -1.75, "lower_mark_eV": -3.3, "upper_mark_eV": -0.7}, "Rh 4d": {"electrons_per_atom": 8.4, "centre_eV": -3.11, "lower_mark_eV": -5.0, "upper_mark_eV": -1.3}, "Ge 4s": {"electrons_per_atom": 1.5, "centre_eV": -9.07, "lower_mark_eV": -10.2, "upper_mark_eV": -4.3}, "Ge 4p": {"electrons_per_atom": 3.1, "centre_eV": -3.28, "lower_mark_eV": -5.2, "upper_mark_eV": -1.0}}, "states_at_the_fermi_level_per_eV_per_atom": 0.29, "mean_states_per_eV_per_atom_in_ranges_from_the_fermi_level": {"−1.5 to 0 eV": 0.75, "−0.3 to 0 eV": 0.31, "0 to 0.3 eV": 0.4, "0 to 1.5 eV": 0.57}, "shares_at_the_fermi_level_percent": {"Co 3d": 32, "Ge 4p": 27, "Rh 4d": 17, "Sr 4d": 13, "Ge 4s": 4, "the rest": 8}, "states_at_the_fermi_level_per_eV_per_atom_of_its_element": {"Sr 4d": 0.19, "Co 3d": 0.46, "Rh 4d": 0.24, "Ge 4s": 0.028, "Ge 4p": 0.19}}, "structure": {"cell": {"a": 4.107, "c": 10.884}, "sites": [["Sr", "2a", 0, 0, 0], ["Co", "2c", 0, 0.5, 0.25], ["Rh", "2d", 0, 0.5, 0.75], ["Ge", "4e", 0, 0, 0.3637]], "relaxed_in": "r²SCAN", "starting_structure": "a calculated one from the Open Quantum Materials Database"}, "ground_state": {"method": "r²SCAN", "program": "our DFT code", "energy_above_hull_meV_per_atom": 30, "magnetic_order": "antiferromagnetic"}, "notes_on_the_results": {"notes": ["Within 1.5 eV of the Fermi level the density of states, per eV and atom and averaged over about 0.1 eV, is highest (1.34) at −1.15 eV. It stays above half of that from −2.98 to −0.63 eV, which reaches beyond those 1.5 eV. Within 1.5 eV of the Fermi level it is lowest (0.29) at −0.05 eV.", "The remaining notes are on the crystal's structure and ground state.", "Only some starts reach its moments, and DFT often gives such a metal moments that the real one lacks, so this one's may not be real."]}, "run_times": {"this_property": ["Our DFT code, r²SCAN single point with density of states, 2 runs (10 atoms, 405 k-points, 2,601-point k-mesh for the density of states, spin-polarised): 1.7 to 2.4 min each on 16 vCPUs (AMD EPYC).", "Of these, the runs added for the analysis of the shells (methods run: r²SCAN) used 39 vCPU-minutes.", "Of these, the runs added for the analysis of the Fermi level (methods run: r²SCAN) used 27 vCPU-minutes.", "A calculation may also rest on runs that weren't added for it."]}}